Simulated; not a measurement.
{"formula": "MgV2O5", "space_group": "Cmcm", "property": "a calculation that gave no result", "of": {"calculation": "a slab", "settings": {"faces": 3, "most_electrons": 3000, "hybrid_electrons": 1650, "states": true, "thickness": 12, "hybrid": true}, "face": "(1 0 0)", "cut": "2 of 2"}, "method": {"name": "a slab, for the crystal as relaxed in r²SCAN+U (U = 1 eV on V)", "program": "dft"}, "notes": ["The remaining notes are on the crystal's structure and ground state.", "r²SCAN+U can choose the wrong magnetic order, or give one to a crystal that really has none.", "A U can give moments to a compound with one d electron that really has none, as it does the metal SrVO₃, and VO₂, whose ions really pair."], "structure": {"cell": {"a": 3.672, "b": 9.989, "c": 11.024}, "sites": [["Mg", "4c", 0, 0.1111, 0.25], ["V", "8f", 0, 0.1999, 0.5972], ["O", "4c", 0, 0.6981, 0.25], ["O", "8f", 0, 0.041, 0.6274], ["O", "8f", 0, 0.2361, 0.0779]], "relaxed_in": "r²SCAN+U (U = 1 eV on V)", "starting_structure": "a calculated one from the Materials Project"}, "ground_state": {"method": "r²SCAN+U", "program": "dft", "energy_above_hull_meV_per_atom": 20, "magnetic_order": "antiferromagnetic"}, "notes_on_the_results": {"notes": ["The slab of (1 0 0) gave no values. A run needed more time or memory than it was given."]}, "run_times": {"this_calculation": ["The learned potential PET-OMat, first guess at the structure, which DFT may not use (32 atoms): 10 s on 4 vCPUs (AMD EPYC).", "The learned potential PET-OMat, screening and relaxations of candidate slabs, 5 runs: from 11 s (at most 96 atoms) to 13 min (at most 200 atoms, 6 faces) on 16 vCPUs (AMD EPYC), summing to 28 min.", "r²SCAN+U relaxation in a fixed cell, with its SCF unconverged (96 atoms, 6 k-points, spin-polarised, cell with vacuum): 20 min on 16 vCPUs (AMD EPYC).", "r²SCAN+U relaxation in a fixed cell, with its SCF unconverged, 4 runs (192 atoms, 2 k-points, spin-polarised, cell with vacuum): 22 to 70 min each on 32 vCPUs (AMD EPYC), summing to 3.0 h.", "r²SCAN+U relaxation in a fixed cell, unfinished (96 atoms, 6 k-points, spin-polarised, cell with vacuum): 5.0 h on 32 vCPUs (AMD EPYC).", "r²SCAN+U relaxation in a fixed cell, out of memory, 2 runs (192 atoms, 2 k-points, spin-polarised, cell with vacuum): 14 to 21 s each on 32 vCPUs (AMD EPYC).", "r²SCAN+U relaxation in a fixed cell, 3 runs (spin-polarised): from 2.1 min (32 atoms, 36 k-points, 5 steps) to 12 min (64 atoms, 12 k-points, cell with vacuum, 7 steps) on 16 vCPUs (AMD EPYC), summing to 19 min.", "r²SCAN+U single point, 4 runs (spin-polarised): from 9 s (32 atoms, 36 k-points) to 3.0 min (64 atoms, 12 k-points, cell with vacuum) on 16 vCPUs (AMD EPYC), summing to 4.5 min.", "r²SCAN+U single point with band energies, 2 runs (spin-polarised): 10 s (32 atoms, 24 k-points, bands at 1 k-point) and 8.7 min (64 atoms, 12 k-points, bands at 29 k-points, cell with vacuum) on 16 vCPUs (AMD EPYC).", "HSE06 single point with band energies (32 atoms, 24 k-points, bands at 3 k-points, spin-polarised): 4.4 min on 16 vCPUs (AMD EPYC).", "HSE06 single point (32 atoms, 6 k-points, spin-polarised, cell with vacuum): 9.2 min on 16 vCPUs (AMD EPYC).", "Together these used 282 vCPU-hours."]}}